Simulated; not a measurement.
{"formula": "SrS", "space_group": "Fm-3m", "property": "point defect", "of": {"defect": "S vacancy"}, "method": {"name": "r²SCAN+rVV10 supercell at one k-point, searched from several starting structures in PBEsol, corrected for its size, and set against HSE06's band edges", "program": "VASP 6.6.1, with our DFT code for the band edges and the permittivity, and pydefect 0.10.1 for the correction", "known_error": "Seven anion vacancies' levels were 0.6 eV from measured ones on average; formation energies were 0.5 eV off for Schottky and Frenkel pairs, nearly all in halides, and a like calculation of neutral oxygen vacancies was 0.8 eV off."}, "notes": ["Charges from +2 to 0 were calculated, in a supercell of 54 atoms whose images lie 12.8 Å apart. There, at one mean-value k-point, away from Γ, VASP relaxed six defect structures with PBEsol, and then, with r²SCAN+rVV10, the best at each charge that the defect held. A relaxation stops, often at its first step in the second functional, once it is predicted to gain under 4 meV more in the first or 8 meV in the second, and that gain is counted. One that runs out of steps may have up to 50 meV left. The size correction (after Kumagai and Oba) uses a static permittivity of 10.2.", "The remaining notes are on the crystal's structure and ground state.", "The gap in r²SCAN+rVV10 is typically 20 to 30% too narrow, by our tests."], "caution": "Some of these results are doubtful; see the notes after them.", "values": {"host_band_gap_eV": 3.45, "stable_charges": [2, 1, 0], "further_charges_may_be_stable": true, "transition_levels": [{"charges": "+2/+1", "above_valence_band_eV": 1.5, "below_conduction_band_eV": 1.95}, {"charges": "+1/0", "above_valence_band_eV": 2.88, "below_conduction_band_eV": 0.56}], "formation_energy_with_fermi_level_at_valence_band_top_eV": {"+2": -3.94, "+1": -2.44, "0": 0.44}, "formation_energy_with_fermi_level_in_mid_gap_eV": -0.72, "growth_for_these_energies": {"favours_the_defect": "most", "chemical_potentials_from_elements_at_0_K_eV": {"S": -4.98}, "in_equilibrium_with": ["elemental Sr"]}, "opposite_growth": {"chemical_potentials_from_elements_at_0_K_eV": {"S": 0.0}, "in_equilibrium_with": ["elemental S"], "adds_to_formation_energy_eV": 4.98}, "unpaired_electrons": {"+2": 0, "+1": 1, "0": 0}, "capture_of_a_carrier": {"charge_before": 2, "captures": "electron", "zero_phonon_line_eV": 1.95, "relaxation_energy_eV": 0.48, "mean_phonon_energy_meV": 25, "huang_rhys_factor": 19.4, "classical_barrier_to_nonradiative_capture_eV": 1.13, "emission_peak_if_radiative_eV": 1.47, "emission_width_at_300_K_eV": 0.38}}, "structure": {"cell": {"a": 6.016}, "sites": [["Sr", "4a", 0, 0, 0], ["S", "4b", 0.5, 0.5, 0.5]], "relaxed_in": "r²SCAN+rVV10", "starting_structure": "a measured one from the Crystallography Open Database"}, "ground_state": {"method": "r²SCAN+rVV10", "program": "our DFT code", "energy_above_hull_meV_per_atom": 0, "magnetic_order": "none"}, "notes_on_the_results": {"notes": ["Aligned by the mean electrostatic potential, HSE06's valence-band top lies 0.40 eV below r²SCAN+rVV10's, and its conduction-band bottom 0.22 eV above r²SCAN+rVV10's, whose gap is 2.82 eV with the supercell's settings. Unless it is said below, a deep level stays put while those edges move, so its depth changes by that edge's shift.", "At a charge of +2, its 6 nearest Sr (at first 3.01 Å away) move about 0.2 Å outwards. At a charge of +1, with one unpaired electron and 60% of the atoms' spin on six Sr, its 6 nearest Sr (at first 3.01 Å away) move about 0.1 Å outwards. At a charge of 0, its 6 nearest Sr (at first 3.01 Å away) move by under 0.05 Å on average.", "At a charge of +2 the defect can capture an electron from the conduction-band bottom, which frees 1.95 eV. The atoms then move, by 2.8 amu^½ Å in mass-weighted distance, and give 0.48 eV to phonons, so the emission peaks at 1.47 eV. Of that relaxation, 0.25 eV is the correction for the cell's size, mostly for the ions' polarisation beyond it. The motion and its forces are only those within the cell. By the forces that set off that motion, the phonons' mean energy is 25 meV, and so the Huang–Rhys factor is 19. That makes the band 0.26 eV wide at half its height in the cold, and 0.38 eV at 300 K. The two states' parabolas cross 1.1 eV up, which is the classical barrier to capture without light. Any error in HSE06's gap passes into these energies. Stiff modes rule the phonons' mean energy, so the Huang–Rhys factor is a lower bound. In our tests in GaN, this method's emission peaks were 0.15 to 0.9 eV too low.", "No run was made at a negative charge, since the search stops where PBEsol shows no level of the defect's own for more electrons, so such a state isn't ruled out.", "With the Fermi level less than 2.44 eV above the valence-band top its energy is below zero, so it would form until it had pushed the Fermi level back.", "HSE06 often makes so wide a gap too narrow, by a few tenths of an eV or, in the widest, by over 2 eV, so levels may lie further from one edge or both than is given, and one just inside the true gap may be missed. The edges' error also passes into the formation energies of charged states, and of those with a shallow or localised carrier."]}, "run_times": {"this_property": ["Our DFT code, r²SCAN single point, 2 runs (2 atoms): 4 s (9×9×9 k-mesh) and 6 s (6×6×6 k-mesh) on 4 vCPUs (AMD EPYC).", "Our DFT code, r²SCAN single point with band energies, 3 runs (2 atoms): from 4 s (6×6×6 k-mesh, bands at 46 k-points) to 4 s (7×7×7 k-mesh, bands at 4 k-points) on 4 vCPUs (AMD EPYC), summing to 12 s.", "Our DFT code, HSE06 single point (2 atoms, 6×6×6 k-mesh): 4 s on 16 vCPUs (AMD EPYC).", "Our DFT code, r²SCAN DFPT Γ-point phonons, permittivity and Born charges with their ground state (2 atoms, 6×6×6 k-mesh, further k-points of its own for the field's response): 7 s on 4 vCPUs (AMD EPYC).", "pydefect, finite-size charge corrections, 8 runs: 2 to 3 s each on 4 vCPUs (AMD EPYC), summing to 20 s.", "Its runs, timed or not, include those on the perfect crystal, and any on an element, but not those behind its hull of competing phases."]}}